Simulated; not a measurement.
{"formula": "C20H20CoN2O8", "space_group": "P-1", "property": "refractive index and optical absorption", "method": {"name": "r²SCAN+rVV10 by independent particles, moved to HSE06's gap, without excitons, local fields, phonons or spin–orbit coupling", "program": "dft", "known_error": "We have no test on magnets, and in our tests on 54 other crystals with direct gaps over 1.2 eV, it missed the refractive index measured below the gap by 3% on average."}, "notes": ["The onsets share the error of HSE06's gap. In our tests on 44 magnetic insulators of 3d metals, HSE06 missed the measured gap, mostly an edge of absorption, by 0.7 eV on average, and was usually too wide.", "The remaining notes are on the crystal's structure and ground state.", "Without a U, the gap in r²SCAN+rVV10 of a compound with moments on an open d shell can be several times too narrow.", "r²SCAN+rVV10 can choose the wrong magnetic order, or give one to a crystal that really has none."], "caution": "Some of these results are doubtful; see the notes after them.", "structure": {"cell": {"a": 5.604, "b": 7.963, "c": 10.545, "alpha": 105.79, "beta": 96.35, "gamma": 98.38}, "sites": [["N", "2i", 0.0036, 0.1942, 0.1842], ["H", "2i", 0.1299, 0.7733, 0.3893], ["H", "2i", 0.1309, 0.9891, 0.6071], ["H", "2i", 0.2375, 0.5589, 0.2482], ["H", "2i", 0.2563, 0.2398, 0.945], ["H", "2i", 0.3188, 0.7344, 0.8786], ["H", "2i", 0.3305, 0.5173, 0.6673], ["H", "2i", 0.3267, 0.1441, 0.2674], ["H", "2i", 0.3406, 0.3512, 0.4884], ["H", "2i", 0.3846, 0.5436, 0.1064], ["H", "2i", 0.4511, 0.111, 0.9289], ["Co", "1a", 0, 0, 0], ["C", "2i", 0.0019, 0.4372, 0.4343], ["C", "2i", 0.1274, 0.7184, 0.1249], ["C", "2i", 0.1752, 0.7115, 0.795], ["C", "2i", 0.1818, 0.5903, 0.6739], ["C", "2i", 0.184, 0.2218, 0.2866], ["C", "2i", 0.1898, 0.3397, 0.4111], ["C", "2i", 0.2935, 0.8706, 0.4371], ["C", "2i", 0.2925, 0.9925, 0.5595], ["C", "2i", 0.3204, 0.6351, 0.1873], ["C", "2i", 0.5035, 0.8773, 0.3773], ["O", "2i", 0.0886, 0.36, 0.8964], ["O", "2i", 0.2055, 0.8607, 0.0975], ["O", "2i", 0.3257, 0.1493, 0.9815], ["O", "2i", 0.4698, 0.2399, 0.7394]], "relaxed_in": "r²SCAN+rVV10", "starting_structure": "a measured one from the Crystallography Open Database"}, "values": {"refractive_index_at_long_wavelengths": 1.8, "electronic_permittivity": 3.23, "refractive_index_at_589_nm": 1.87, "refractive_index_at_589_nm_by_polarisation": {"at 31° from b": 1.65, "at 13° from a": 1.83, "at 44° from c": 2.1}, "birefringence_at_long_wavelengths": 0.326, "birefringence_at_589_nm": 0.448, "abbe_number": null, "onset_of_direct_absorption_at_1_per_μm_eV": 2.65, "onset_above_band_gap_eV": 0.02, "onset_of_direct_absorption_at_10_per_μm_eV": 2.79, "direct_absorption_at_589_nm_per_μm": 0, "efficiency_of_an_ideal_solar_cell_0.5_μm_thick_by_direct_absorption_percent": 7.9}, "ground_state": {"method": "r²SCAN+rVV10", "program": "dft", "energy_above_hull_meV_per_atom": 193, "magnetic_order": "antiferromagnetic"}, "notes_on_the_results": {"notes": ["Every transition is moved up by 1.33 eV, which makes the least direct gap 2.65 eV, as in HSE06. The band gap in HSE06 is 2.63 eV, and without phonons nothing is absorbed between the two.", "The transition across r²SCAN+rVV10's least direct gap is weak: its Kane energy 2|p|²/m is 0.06 eV, as a mean over polarisations. The first transition at that point whose mean Kane energy is 1 eV or more lies 2.33 eV higher.", "Some polarisation reaches 1 per μm at 2.65 eV, but from 3.61 to 4.19 eV none does, and only at 4.28 eV do they all. The first polarisation lies at 42° from c and the last at 19° from b, 79° apart. In between, the strongest absorption falls back to 0.24 per μm, at 3.70 eV.", "Up to 10 eV, the mean ε₂, smoothed, has 8 peaks, of which the lowest in energy and the most prominent are 1.2 at 2.9 eV, 3.2 at 5.4 eV, 2.9 at 6.5 eV and 3.2 at 7.3 eV.", "The mean index rises by 0.1309 from 656 to 486 nm, for an Abbe number of 6.7, which doesn't count, since the crystal absorbs at or near those wavelengths.", "Sunlight (AM1.5G) offers 4.7 mA/cm² above the band gap of 2.63 eV, of which a film 500 nm thick on a mirror, with no reflection at its front, absorbs 3.7. With only the radiative loss of a perfect absorber with that gap, a film's efficiency would be 7.9%. That is as uncertain as the absorption near the edge.", "The shift exceeds the gap that it corrects, so the strength of the absorption near the edge is uncertain. Where that absorption is strong, the index is uncertain too, even at long wavelengths. In a magnet one shift for all transitions is crude, and those within an ion's own shell, which colour many such crystals, are missing. Local fields would lower the index and the absorption most for light polarised perpendicular to its layers. In our tests on four layered semiconductors, that index less the one within the layers was 0.2 to 0.6 too high, so a large birefringence may be half the real one, and a small one many times too small or of the wrong sign.", "A weaker band lies below the main absorption, and the onset at 1 per μm may be either's.", "The remaining notes are on the crystal's structure and ground state.", "Its volume ends 6% smaller than in the measured structure from which it began. The calculation leaves out thermal and zero-point expansion."]}, "run_times": {"this_property": ["HSE06 single point with band energies (102 atoms, 8 k-points, bands at 6 k-points, spin-polarised): 3.0 min on 32 vCPUs (AMD EPYC).", "r²SCAN+rVV10 single point with independent-particle optics (102 atoms, 48 k-points, 237 empty bands, spin-polarised): 2.3 h on 32 vCPUs (Intel Xeon).", "r²SCAN+rVV10 single point with independent-particle optics (102 atoms, 48 k-points, 1 k-point for the optics, 129 empty bands, spin-polarised): 8.3 min on 16 vCPUs (AMD EPYC).", "Together these used 78 vCPU-hours."]}}